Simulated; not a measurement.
{"formula": "Y3Sc", "space_group": "Imm2", "property": "relaxed structure and formation energy", "method": {"name": "r²SCAN", "program": "dft", "known_error": "On alloys and other crystals with few anions or none in our tests, it missed measured formation enthalpies by 0.05 eV per atom and volumes by 1.5% on average. Its competing phases and elements may have used any of our builds. Put on one zero, their energies agreed within 0.13 meV per atom in nine of ten, but about one magnetic run in fifty ended in another state."}, "notes": ["A learned potential took the relaxation's first steps, and DFT finished it. No distortion of lower symmetry was looked for, except any that an order of spins or orbitals brings, so the crystal may be unstable against one.", "The hull is built from a list of measured and predicted phases of these elements, in the same method. Most of those were relaxed by a learned potential and then loosely by DFT, which in a few left the potential's cell as it was.", "In our tests the cohesive energies of 22 transition metals missed by 0.4 eV per atom on average, and a compound carries its elements' errors in proportion.", "The states at the Fermi level are averaged over about 0.1 eV.", "A label such as Y1 counts that element's sites, in the structure's order.", "The formation energy is relative to hcp Y (ferromagnetic in r²SCAN, unlike the real metal; the moments lower that metal by about 40 meV per Y atom) and hcp Sc (ferromagnetic in r²SCAN, unlike the real metal; the moments lower that metal by about 40 meV per Sc atom).", "r²SCAN can give a metal moments that are too large, or that the real one lacks, and can choose the wrong order."], "values": {"formation_energy_eV_per_atom": 0.035, "energy_above_hull_meV_per_atom": 35, "cohesive_energy_eV_per_atom": 4.06, "band_gap_eV": 0.0, "states_at_fermi_level_per_eV_per_atom": 0.87, "unenhanced_sommerfeld_coefficient_mJ_per_K2_per_mol_of_atoms": 2.05, "density_g_per_cm3": 4.11, "volume_Å3_per_atom": 31.48, "magnetic_order": "ferromagnetic", "kind_of_order_is_decided_in_this_method": true, "net_moment_μB_per_formula_unit": 2.69, "dimensions_of_bonding": 3, "is_polar": true, "nearest_neighbours_Å": {"Y–Sc": 3.49, "Y–Y": 3.5}, "neighbours": {"Y1": "8 Y (2 at 3.50 and 6 at 3.57 Å) and 4 Sc (2 at 3.51 and 2 at 3.60 Å) [anticuboctahedron]", "Y2": "3 Sc (2 at 3.49 and 1 at 3.57 Å) and 9 Y (1 at 3.50, 4 at 3.56 and 4 at 3.57 Å) [anticuboctahedron]", "Sc": "10 Y at 3.49 to 3.60 Å and 2 Sc at 3.57 Å [anticuboctahedron]"}, "lowest_mixture_of_other_formulas": [{"formula": "Y", "share_of_atoms": 0.75}, {"formula": "Sc", "share_of_atoms": 0.25}], "energy_above_that_mixture_meV_per_atom": 35}, "structure": {"cell": {"a": 3.566, "b": 11.485, "c": 6.151}, "sites": [["Y", "2a", 0, 0, 0], ["Y", "4d", 0, 0.2447, 0.3401], ["Sc", "2b", 0, 0.5, 0.0091]], "relaxed_in": "r²SCAN", "before_relaxation": {"source": "a calculated one from the Alexandria database", "space_group": "Imm2", "cell": {"a": 3.575, "b": 11.095, "c": 6.162}, "sites": [["Y", "2a", 0, 0, 0], ["Y", "4d", 0, 0.2437, 0.3415], ["Sc", "2b", 0, 0.5, 0.0073]]}}, "notes_on_the_results": {"notes": ["Another structure of this formula, one built by analogy with a form of Ho₃Sc, in space group P6_3/mmc, lies 12 meV per atom below the crystal. That structure has a formation energy of 0.023 eV per atom and 31.4 Å³ per atom, and is listed with 8 atoms in its primitive cell. On its own mesh of k-points, that structure's gap is zero in r²SCAN."]}, "run_times": {"relaxation_and_ground_state": ["The learned potential PET-MAD, first guess at the structure, which DFT may not use (4 atoms): 14 s on 4 vCPUs (Intel Xeon).", "r²SCAN single point, 10 runs: from 7 s (4 atoms, 432 k-points, light settings) to 54 s (8 atoms, 216 k-points, spin-polarised, light settings) on 4 vCPUs (AMD EPYC), summing to 4.7 min.", "r²SCAN single point, 7 runs (spin-polarised): from 13 s (8 atoms, 216 k-points, light settings) to 64 s (8 atoms, 864 k-points) on 16 vCPUs (AMD EPYC), summing to 3.8 min.", "r²SCAN relaxation, 7 runs (spin-polarised): from 13 s (4 atoms, 288 k-points, 4 steps) to 2.8 min (16 atoms, 432 k-points, 2 steps) on 16 vCPUs (AMD EPYC), summing to 8.4 min.", "r²SCAN single point with band energies (4 atoms, 1,728 k-points, bands at 307 k-points, spin-polarised): 32 s on 16 vCPUs (AMD EPYC).", "Together these used 3.7 vCPU-hours."]}}